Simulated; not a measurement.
{"formula": "Sr2SnGeTe4", "space_group": "P2/m", "property": "surface energy and band edges", "of": {"face": "(1 0 -1)", "terminations": ["SrGeTe2, with Te at 3.09 Å beneath it as cut", "Te, with SrSn at 0.12 Å beneath it as cut"]}, "method": {"name": "r²SCAN+rVV10 on a slab, with HSE06 for the band edges that are marked so", "program": "dft", "known_error": "In our tests on ten faces, ionisation energies were on average 0.4 eV off in HSE06 and 0.8 in r²SCAN, and up to 1.1 and 1.7 too low (MgO), and seven faces' affinities 0.3 and 0.4 eV off on average, and up to 0.9 and 1.2; the surface energy is untested."}, "notes": ["The cut breaks 4.8 Sr–Te (3.27 to 3.35 Å), 2.4 Ge–Te (3.09 Å) and 2.4 Sn–Te (3.18 Å) bonds per nm², for the two new faces together.", "The slab's two sides differ, so its energy and stress are their means, and any pair of numbers is in the order of the terminations.", "The slab is bare and stoichiometric. A learned potential (PET-OMat) chose its cut and starting positions, from which r²SCAN+rVV10 relaxed it, with its middle held. A reconstruction may have been missed.", "The remaining notes are on the crystal's structure and ground state.", "The gap in r²SCAN+rVV10 is typically 20 to 30% too narrow, by our tests.", "With spin–orbit coupling a gap in r²SCAN+rVV10 is usually too narrow, so it needn't be nearer the real one than the gap without."], "structure": {"cell": {"a": 7.858, "b": 4.532, "c": 7.94, "beta": 109.21}, "sites": [["Sr", "1a", 0, 0, 0], ["Sr", "1e", 0.5, 0.5, 0], ["Sn", "1f", 0, 0.5, 0.5], ["Ge", "1g", 0.5, 0, 0.5], ["Te", "2m", 0.2525, 0, 0.7331], ["Te", "2n", 0.2655, 0.5, 0.2727]], "relaxed_in": "r²SCAN+rVV10", "starting_structure": "a calculated one from the Alexandria database", "slab": {"atoms": 24, "thickness_A": 19.3, "surface_cell": {"a": 4.53, "b": 9.15, "gamma": 90.0}}}, "values": {"mean_surface_energy_J_per_m2": 0.35, "ionisation_energy_eV": [4.43, 4.08], "electron_affinity_eV": [3.01, 2.66], "ionisation_energy_hse06_eV": [4.58, 4.22], "electron_affinity_hse06_eV": [2.89, 2.52], "mean_tensile_surface_stress_averaged_over_directions_N_per_m": 0.2, "outer_atoms_move_out_from_slab_middle_A": [{"Te": 0.03, "Sr": -0.06, "Ge": -0.29}, {"Te": -0.03}]}, "ground_state": {"method": "r²SCAN+rVV10", "program": "dft", "energy_above_hull_meV_per_atom": 102, "magnetic_order": "none"}, "notes_on_the_results": {"notes": ["The values leave out spin–orbit coupling, which takes the crystal's gap from 1.42 to 1.29 eV, and can move both band edges."]}, "run_times": {"this_property": ["The learned potential PET-OMat, first guess at the structure, which DFT may not use (8 atoms): 9 s on 4 vCPUs (Intel Xeon).", "The learned potential PET-OMat, screening and relaxations of candidate slabs, 3 runs (at most 128 atoms): from 48 s (1 face) to 3.2 min (14 faces) on 16 vCPUs (AMD EPYC), summing to 5.0 min.", "r²SCAN+rVV10 relaxation in a fixed cell, 6 runs (cell with vacuum): from 12 s (16 atoms, 8 k-points, 4 steps) to 74 s (48 atoms, 6 k-points, 5 steps) on 16 vCPUs (Intel Xeon), summing to 4.5 min.", "r²SCAN+rVV10 single point, 8 runs (cell with vacuum): from 16 s (24 atoms, 15 k-points) to 66 s (48 atoms, 9 k-points) on 16 vCPUs (Intel Xeon), summing to 4.4 min.", "r²SCAN+rVV10 single point, 5 runs: from 16 s (8 atoms, 60 k-points) to 51 s (16 atoms, 15 k-points, cell with vacuum) on 4 vCPUs (Intel Xeon), summing to 2.3 min.", "r²SCAN+rVV10 single point with band energies, 3 runs (cell with vacuum): from 58 s (24 atoms, 15 k-points, bands at 18 k-points) to 2.4 min (48 atoms, 9 k-points, bands at 14 k-points) on 16 vCPUs (Intel Xeon), summing to 4.9 min.", "r²SCAN+rVV10 single point with band energies, 2 runs (8 atoms, bands at 1 k-point): 14 s (45 k-points) and 16 s (54 k-points) on 4 vCPUs (Intel Xeon).", "HSE06 single point with band energies (8 atoms, 54 k-points, bands at 4 k-points): 31 s on 16 vCPUs (Intel Xeon).", "HSE06 single point, 3 runs (cell with vacuum): from 35 s (16 atoms, 6 k-points) to 90 s (32 atoms, 4 k-points) on 16 vCPUs (Intel Xeon), summing to 3.2 min.", "Together these used 6.2 vCPU-hours.", "These runs were for 3 cuts of its faces together."]}}